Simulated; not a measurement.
{"formula": "Ba2Sr6Pt", "space_group": "Fm-3m", "property": "magnetic ground state among collinear orders", "method": {"name": "r²SCAN", "program": "dft", "known_error": "On metals with no moment on V to Ni or in an f shell in our tests, it told rightly whether a magnet has a net moment or is an antiferromagnet in 4 of 7, gave moments to 7 of 18 that have no magnetic order, and made weak magnets' moments several times too large. Its competing phases and elements may have used one too. Put on one zero, their energies agreed within 0.13 meV per atom in nine of ten, but about one magnetic run in fifty ended in another state."}, "notes": ["The values with spin–orbit coupling rest on a further run, with no atom moved and the spins started along c. All the others leave it out.", "The polarisation is averaged over about 0.1 eV."], "caution": "Some of these results are doubtful; see the notes after them.", "values": {"magnetic_order": "ferromagnetic", "kind_of_order_is_decided_in_this_method": true, "net_moment_μB_per_formula_unit": 0.39, "magnetisation_T": 0.01, "spin_polarisation_at_fermi_level_percent": 6, "with_spin_orbit": {"net_spin_moment_μB_per_formula_unit": 0.19}, "without_it_on_the_same_k_points": {"net_spin_moment_μB_per_formula_unit": 0.19}, "list_of_orders": [{"order": "parallel spins", "energy_meV_per_magnetic_atom": 0}, {"order": "no moments", "energy_meV_per_magnetic_atom": 6.2}]}, "structure": {"cell": {"a": 12.369}, "sites": [["Ba", "8c", 0.25, 0.25, 0.25], ["Sr", "24e", 0.2421, 0, 0], ["Pt", "4a", 0, 0, 0]], "relaxed_in": "r²SCAN", "starting_structure": "a calculated one from the Alexandria database"}, "ground_state": {"method": "r²SCAN", "program": "dft", "energy_above_hull_meV_per_atom": 5}, "notes_on_the_results": {"notes": ["By their coarse meshes of k-points, the list's energies can be several meV off.", "The moment lies between the atoms. DFT often gives a metal weak moments that the real one lacks, so this one's may not be real.", "This is the lowest state found from four collinear starts. The list's distances and energies, per Ba, are from rougher runs with fewer k-points, on the structure relaxed from parallel spins. With the full k-points, and relaxed only where that promised a gain, the best other state lies 11.5 meV per Ba higher. Most of the moment lies outside the spheres of the atoms that count as magnetic, so these energies aren't couplings between those atoms' spins.", "Its states at the Fermi level have no value with spin–orbit coupling, since the ground state and the further runs with it and without it don't all have the same net moment, which may or may not be the coupling's doing."]}}